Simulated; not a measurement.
{"formula": "HfZr2Se6", "space_group": "P-3m1", "property": "Seebeck coefficient against doping and temperature", "of": {"carriers": "holes"}, "method": {"name": "Boltzmann equation at a constant relaxation time, on HSE06's bands with spin–orbit coupling, as our own script fitted them to its levels and r²SCAN's", "program": "The DFT code and BoltzTraP2 26.3.1", "known_error": "In our tests on 16 doped crystals with gaps under 1 eV in r²SCAN, it missed 66 measured coefficients by 20 μV/K in the median, and nine in ten by under 70. Our checks add no k-points between the lines that a note describes, so a value can occasionally be off by several times what they show, above all where many bands cross near an edge, as in a supercell."}, "notes": ["Each mass is that of one parabolic band with as many holes and the same conductivity or Seebeck coefficient. Those are of the holes alone, and count the undoped crystal's own among them.", "The values without an axis are for grains of all orientations side by side.", "While one sign of carrier conducts, the coefficient depends on how the relaxation time changes with energy, and not on its length. The second set of values has scattering in proportion to the density of states, which in doped crystals missed measurements by more, nearly always falling short, and sometimes had the wrong sign.", "The highest power factor is sought among the dopings of 10¹⁷ to 10²¹ per cm³ that give the coefficient the carriers' own sign, and leave the Fermi level within 0.5 eV of the gap.", "Doping only moves the Fermi level in the static crystal's bands, which is crude at 10²¹ per cm³. Phonon drag and polarons are left out, and whether the crystal can be so doped or so heated isn't calculated.", "The remaining notes are on the crystal's structure and ground state.", "With spin–orbit coupling a gap in r²SCAN+rVV10 is usually too narrow, so it needn't be nearer the real one than the gap without."], "caution": "Some of these results are doubtful; see the notes after them.", "structure": {"cell": {"a": 3.776, "c": 18.574}, "sites": [["Hf", "1a", 0, 0, 0], ["Zr", "2c", 0, 0, 0.3333], ["Se", "2d", "1/3", "2/3", 0.0834], ["Se", "2d", "1/3", "2/3", 0.418], ["Se", "2d", "1/3", "2/3", 0.7515]], "relaxed_in": "r²SCAN+rVV10", "starting_structure": "a calculated one, made by putting other elements into a structure from the Materials Project or the Crystallography Open Database and relaxing it with the learned potential PET-OMat"}, "values": {"net_doping_per_cm3": [1e+18, 1e+19, 1e+20, 1e+21], "seebeck_coefficient_microvolt_per_K": {"300 K": [474, 280, 115, 29], "600 K": [572, 377, 193, 57], "900 K": [259, 422, 242, 84]}, "seebeck_coefficient_with_scattering_by_density_of_states_microvolt_per_K": {"300 K": [412, 221, 69, 15], "600 K": [509, 314, 136, 29], "900 K": [393, 366, 184, 45]}, "seebeck_coefficient_by_axis_microvolt_per_K": {"a": {"300 K": [480, 285, 118, 32], "600 K": [577, 383, 199, 63], "900 K": [156, 425, 251, 93]}, "c": {"300 K": [465, 272, 110, 22], "600 K": [563, 367, 182, null], "900 K": [555, 417, 226, null]}}, "conductivity_over_relaxation_time_1e18_per_ohm_m_s": {"300 K": [0.06, 0.6, 5.7, 46], "600 K": [0.056, 0.56, 5.4, 44], "900 K": [0.11, 0.53, 5.1, 42]}, "conductivity_over_relaxation_time_by_axis_1e18_per_ohm_m_s": {"a": {"300 K": [0.056, 0.56, 5.5, 48], "600 K": [0.054, 0.54, 5.3, 48], "900 K": [0.13, 0.53, 5.1, 46]}, "c": {"300 K": [0.07, 0.69, 6.2, 40], "600 K": [0.06, 0.6, 5.6, 37], "900 K": [0.087, 0.53, 5.0, 34]}}, "undoped_seebeck_coefficient_microvolt_per_K": {"600 K": 52, "900 K": 18}, "undoped_seebeck_coefficient_with_scattering_by_density_of_states_microvolt_per_K": {"600 K": 422, "900 K": 276}, "undoped_seebeck_coefficient_by_axis_microvolt_per_K": {"a": {"600 K": -135, "900 K": -111}, "c": {"600 K": 761, "900 K": 567}}, "undoped_conductivity_over_relaxation_time_1e18_per_ohm_m_s": {"600 K": 0.0037, "900 K": 0.098}, "undoped_conductivity_over_relaxation_time_by_axis_1e18_per_ohm_m_s": {"a": {"600 K": 0.0044, "900 K": 0.12}, "c": {"600 K": 0.0023, "900 K": 0.056}}, "undoped_carriers_of_each_sign_per_cm3": {"600 K": 3.7e+16, "900 K": 1e+18}, "fermi_level_below_the_valence_band_top_eV": {"300 K": [-0.07, -0.01, 0.09, 0.34], "600 K": [-0.21, -0.09, 0.05, 0.33], "900 K": [-0.33, -0.19, 0.01, 0.32]}, "conductivity_mass_in_electron_masses": {"300 K": [0.47, 0.47, 0.49, 0.62], "600 K": [0.5, 0.51, 0.52, 0.64], "900 K": [0.54, 0.54, 0.56, 0.67]}, "seebeck_mass_in_electron_masses": {"300 K": [0.86, 0.87, 0.92, 0.97], "600 K": [0.94, 0.94, 0.97, 0.96], "900 K": [0.97, 0.97, 0.99, 0.98]}, "highest_power_factor_over_relaxation_time_1e10_W_per_m_K2_s": {"300 K": 7.5, "600 K": 22, "900 K": 37}, "doping_at_that_power_factor_per_cm3": {"300 K": 9e+19, "600 K": 3e+20, "900 K": 4e+20}, "seebeck_coefficient_at_that_power_factor_microvolt_per_K": {"300 K": 123, "600 K": 131, "900 K": 149}, "gap_of_these_bands_eV": 0.82}, "ground_state": {"method": "r²SCAN+rVV10", "program": "dft", "energy_above_hull_meV_per_atom": 1, "magnetic_order": "none"}, "notes_on_the_results": {"notes": ["The bands are r²SCAN's, corrected by a fit to HSE06's own levels at 35 k-points. Near the edges the fit misses a point that is left out of it by about 3 meV, on average.", "The bands have a gap of 0.82 eV, against a gap of 0.50 eV in r²SCAN with spin–orbit coupling.", "The sums count the calculated bands' states within 1.2 eV of the band edges, with BoltzTraP2's limit on the Fermi function's argument (fd._FD_XMAX) set to 60. For the second set, our script finds the mean squared velocity at each energy in bins of 0.005 meV, on up to eight randomly shifted k-meshes.", "BoltzTraP2 interpolated the bands from 613 k-points that symmetry leaves distinct, and misses further points near the edges by about 1 meV. The crystal's lattice planes lie up to 18.6 Å apart, so each k-point near a band edge was put on a line of 16 across the zone, at right angles to those planes. As a check, the sums were repeated with lines of half as many, and with a Fourier series that is smoother from one line to the next, each time with other random shifts. That changes the given tables of Seebeck coefficients and conductivities by 5% or less, with a coefficient's size taken as at least 86 μV/K and at most 500. Any that it changes by over 5%, or doesn't give, is null, as is an axis's coefficient wherever its conductivity is. So is any mass or power factor that rests on one, or itself changes by over 10%, or whose best doping isn't settled.", "The undoped crystal's own electrons and holes change the coefficient by 10 μV/K or more up to 10¹⁹ per cm³ at 900 K, and the second set's often at heavier doping and lower temperature too. Those values hang on the gap, and on giving electrons and holes the same relaxation time.", "The undoped values hang on the gap, and the coefficient above all on the assumption that electrons and holes have the same relaxation time. At 600 K they hold only for a perfect crystal, since a real one's defects can outnumber so few carriers. At 300 K so few carriers cross the gap that they aren't given.", "The remaining notes are on the crystal's structure and ground state.", "The crystal's relaxation moved far from the starting structure.", "At its size, the gap in r²SCAN+rVV10 is typically 20 to 40% too narrow, by our tests, and can be under half the real one."]}, "run_times": {"this_property": ["r²SCAN single point, 2 runs (9 atoms): 5 s (36 k-points) and 10 s (200 k-points) on 4 vCPUs (AMD EPYC).", "r²SCAN single point with band energies, 2 runs (9 atoms, 144 k-points): 15 s (bands at 33 k-points) and 18 s (bands at 79 k-points) on 4 vCPUs (AMD EPYC).", "r²SCAN+SOC single point with band energies, 6 runs (9 atoms, 144 k-points): from 11 s (bands at 5 k-points) to 26 s (bands at 54 k-points) on 16 vCPUs (AMD EPYC), summing to 2.1 min.", "Gaussian-process model of a hybrid's correction to the bands, 3 runs: 1 s each on 4 vCPUs (AMD EPYC), summing to 3 s.", "HSE06+SOC single point with band energies, 3 runs (9 atoms, 25 k-points, light settings): from 2.0 min (bands at 9 k-points) to 2.4 min (bands at 12 k-points) on 16 vCPUs (AMD EPYC), summing to 6.6 min.", "r²SCAN+SOC single point with band energies, 5 runs (9 atoms, 144 k-points): from 52 s to 58 s (both of those: bands at 84 k-points) on 16 vCPUs (Intel Xeon), summing to 4.6 min.", "BoltzTraP2, band interpolation and Boltzmann transport, 3 runs (9 atoms, 13 bands): from 17 s (313 irreducible k-points) to 52 s (613 irreducible k-points) on 4 vCPUs (Intel Xeon), summing to 2.0 min.", "Together these used 3.7 vCPU-hours."]}}